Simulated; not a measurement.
{"formula": "NH4CuWSe4", "space_group": "P1", "property": "orbital make-up of the electronic states", "method": {"name": "r²SCAN+rVV10, with Löwdin's projections of the states", "program": "our DFT code", "known_error": "In our tests on 61 crystals, our DFT code and VASP agreed within 0.05 eV on a centre and 1 point on a share nine times in ten, but another choice of orbitals often changes a share by 10 to 60% of itself, and typically moves a centre by 0.1 eV, or by 0.3 for an early metal's d and 0.7 for a metal's p."}, "notes": ["Our DFT code projects the states on free atoms' orbitals, made orthogonal by Löwdin's method, and our own script averages over energy, so counts and shares are approximate.", "A shell's centre is the mean energy of the middle 80% of its filled states, over all its element's atoms, and its marks are the means around their 10% and 90% points. Its count includes its share of the bonds, so a formally empty shell has one too.", "What a shell has below the lowest energy that is counted, as in the 2s bands of N, O and F, is left out, so its count can be short.", "Energies are from the valence-band top, and states are counted down to −12 eV. A shell may have gaps between its marks, so its centre is a mean and needn't be a level. Weight in a distant band can pull a mark far out, and the centre too.", "The shares of the highest filled and the lowest empty state are means over any states that are degenerate with them. Those within 0.3 eV can differ, since a flatter band nearby can outweigh that state.", "The rest of the states lies in shells that aren't named, such as most elements' outer s, or in no orbital, as between the atoms. Most metals' empty p shells aren't projected on, so their neighbours' counts and shares take in part of that weight.", "These states are calculated without spin–orbit coupling, which would split Se 4p and W 5d.", "The remaining notes are on the crystal's structure and ground state.", "r²SCAN+rVV10 puts Cu's and Ag's filled d levels too high, so such a compound's gap is typically 0.6 to 1.1 eV too narrow, and can close."], "structure": {"cell": {"a": 5.543, "b": 6.445, "c": 6.51, "alpha": 81.28, "beta": 64.89, "gamma": 64.72}, "sites": [["N", "1a", 0, 0, 0], ["H", "1a", 0.0264, 0.8452, 0.079], ["H", "1a", 0.0703, 0.0914, 0.061], ["H", "1a", 0.1193, 0.9682, 0.8269], ["H", "1a", 0.7841, 0.0942, 0.0322], ["Cu", "1a", 0.2478, 0.5054, 0.5001], ["W", "1a", 0.7472, 0.5057, 0.5009], ["Se", "1a", 0.1913, 0.4157, 0.18], ["Se", "1a", 0.3886, 0.8238, 0.4212], ["Se", "1a", 0.6247, 0.19, 0.5822], ["Se", "1a", 0.7836, 0.5964, 0.817]], "relaxed_in": "r²SCAN+rVV10", "starting_structure": "a calculated one from the Open Quantum Materials Database"}, "values": {"filled_shells": {"N 2p": {"electrons_per_atom": 4.2, "centre_eV": -9.85, "lower_mark_eV": -10.0, "upper_mark_eV": -9.7}, "H 1s": {"electrons_per_atom": 0.4, "centre_eV": -9.85, "lower_mark_eV": -10.0, "upper_mark_eV": -8.7}, "Cu 3d": {"electrons_per_atom": 9.6, "centre_eV": -2.47, "lower_mark_eV": -3.8, "upper_mark_eV": -1.0}, "W 5d": {"electrons_per_atom": 4.4, "centre_eV": -3.22, "lower_mark_eV": -4.7, "upper_mark_eV": -1.7}, "Se 4p": {"electrons_per_atom": 4.5, "centre_eV": -2.71, "lower_mark_eV": -4.5, "upper_mark_eV": -0.7}}, "shares_within_0.3_eV_of_the_valence_band_top_percent": {"Se 4p": 78, "Cu 3d": 19, "W 5d": 1, "the rest": 2}, "shares_within_0.3_eV_of_the_conduction_band_bottom_percent": {"W 5d": 54, "Se 4p": 34, "H 1s": 3, "Cu 3d": 2, "the rest": 7}, "shares_of_the_highest_filled_state_percent": {"Se 4p": 82, "Cu 3d": 16, "W 5d": 1, "the rest": 1}, "shares_of_the_lowest_empty_state_percent": {"W 5d": 53, "Se 4p": 32, "H 1s": 6, "Cu 3d": 2, "the rest": 7}}, "ground_state": {"method": "r²SCAN+rVV10", "program": "our DFT code", "energy_above_hull_meV_per_atom": 0, "magnetic_order": "none"}, "run_times": {"this_property": ["Our DFT code, r²SCAN+rVV10 single point with density of states (11 atoms, 150 k-points, 1,200-point k-mesh for the density of states): 79 s on 16 vCPUs (AMD EPYC)."]}}